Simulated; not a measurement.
{"formula": "NiSb(PO4)2", "space_group": "P2_1/m", "property": "orbital make-up of the electronic states", "method": {"name": "r²SCAN+U (U = 2.4 eV on Ni), with Löwdin's projections of the states", "program": "our DFT code", "known_error": "In our tests on eleven compounds of Cr to Ni, VASP's U, which acts on other orbitals than our DFT code's, gave the d states 1 to 9 points more of the valence edge, in one made the lowest empty state another band's, and moved the d states' centre up by up to 0.4 eV and the anion's p down by up to 0.6 in the five where those were compared, while another choice of orbitals often changes a share by 10 to 60% of itself."}, "notes": ["Our DFT code projects the states on free atoms' orbitals, made orthogonal by Löwdin's method, and our own script averages over energy, so counts and shares are approximate.", "A shell's centre is the mean energy of the middle 80% of its filled states, over all its element's atoms, and its marks are the means around their 10% and 90% points. Its count includes its share of the bonds, so a formally empty shell has one too.", "What a shell has below the lowest energy that is counted, as in the 2s bands of N, O and F, is left out, so its count can be short.", "Energies are from the valence-band top, and states are counted down to −12 eV, or −17 for Sb 5s. A shell may have gaps between its marks, so its centre is a mean and needn't be a level. Weight in a distant band can pull a mark far out, and the centre too.", "The U lowers the filled states of the shell that it acts on and raises the empty ones, so these figures depend on its size.", "The shares of the highest filled and the lowest empty state are means over any states that are degenerate with them. Those within 0.3 eV can differ, since a flatter band nearby can outweigh that state.", "The rest of the states lies in shells that aren't named, such as most elements' outer s, or in no orbital, as between the atoms. Most metals' empty p shells aren't projected on, so their neighbours' counts and shares take in part of that weight.", "These states are calculated without spin–orbit coupling, which would split Sb 5p.", "The remaining notes are on the crystal's structure and ground state.", "In our tests on oxides of divalent Mn or Ni, the gap in r²SCAN with a U was mostly too narrow, by up to 1.8 eV.", "r²SCAN+U can choose the wrong magnetic order, or give one to a crystal that really has none."], "caution": "The crystal's structure or ground state is in some doubt; see the notes after the results.", "values": {"filled_shells": {"Ni 3d": {"electrons_per_atom": 8.2, "centre_eV": -4.05, "lower_mark_eV": -6.6, "upper_mark_eV": -2.3}, "Sb 5s": {"electrons_per_atom": 1.4, "centre_eV": -7.82, "lower_mark_eV": -11.8, "upper_mark_eV": -0.2}, "Sb 5p": {"electrons_per_atom": 1.2, "centre_eV": -7.01, "lower_mark_eV": -9.7, "upper_mark_eV": -3.5}, "P 3p": {"electrons_per_atom": 1.1, "centre_eV": -6.91, "lower_mark_eV": -8.4, "upper_mark_eV": -4.1}, "O 2p": {"electrons_per_atom": 5.0, "centre_eV": -4.83, "lower_mark_eV": -8.5, "upper_mark_eV": -2.3}}, "shares_within_0.3_eV_of_the_valence_band_top_percent": {"O 2p": 49, "Sb 5s": 36, "Sb 5p": 4, "Ni 3d": 2, "P 3p": 1, "the rest": 8}, "shares_within_0.3_eV_of_the_conduction_band_bottom_percent": {"O 2p": 48, "Sb 5s": 38, "Sb 5p": 3, "Ni 3d": 2, "P 3p": 2, "the rest": 8}, "shares_of_the_highest_filled_state_percent": {"O 2p": 51, "Sb 5s": 36, "Sb 5p": 4, "Ni 3d": 1, "P 3p": 1, "the rest": 7}, "shares_of_the_lowest_empty_state_percent": {"O 2p": 47, "Sb 5s": 38, "Sb 5p": 3, "P 3p": 2, "Ni 3d": 1, "the rest": 9}}, "structure": {"cell": {"a": 4.794, "b": 6.113, "c": 9.815, "beta": 93.14}, "sites": [["Ni", "2e", 0.0892, 0.25, 0.2261], ["Sb", "2e", 0.4214, 0.25, 0.714], ["P", "2e", 0.6506, 0.25, 0.4112], ["P", "2e", 0.8763, 0.25, 0.9106], ["O", "2e", 0.1883, 0.25, 0.882], ["O", "2e", 0.3372, 0.25, 0.392], ["O", "2e", 0.7348, 0.25, 0.5646], ["O", "2e", 0.8418, 0.25, 0.0607], ["O", "4f", 0.282, 0.5552, 0.1668], ["O", "4f", 0.209, 0.5553, 0.6627]], "relaxed_in": "r²SCAN+U (U = 2.4 eV on Ni)", "starting_structure": "a calculated one from the Materials Project"}, "ground_state": {"method": "r²SCAN+U", "program": "our DFT code", "energy_above_hull_meV_per_atom": 118, "magnetic_order": "antiferromagnetic"}, "notes_on_the_results": {"notes": ["The remaining notes are on the crystal's structure and ground state.", "In its magnetic order, a distortion strains the crystal by up to 0.2% and shifts atoms by up to 0.03 Å, which is averaged out in the structure that is given.", "The electrons with a U may settle in several states, and this is the lowest that a search found in this cell."]}, "run_times": {"this_property": ["Our DFT code, r²SCAN+U single point with density of states (48 atoms, 48 k-points, 384-point k-mesh for the density of states, spin-polarised): 7.6 min on 16 vCPUs (AMD EPYC)."]}}